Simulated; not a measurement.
{"material": "amorphous Nb₆₀Ti₁₉Hf₁₃Zr₈ oxide", "nominal_atomic_percent": {"Hf": 3.94, "Nb": 18.18, "O": 69.7, "Ti": 5.76, "Zr": 2.42}, "how_its_cells_were_made": "The learned potential PET-MAD-S 1.6 cooled 6 melts of about 99 atoms (starting temperature 3400 to 3800 K) at 75 to 84 K/ps, with its pressure corrected to DFT's, to 45% of their starting temperature, and then to 300 K in a few ps. VASP, in r²SCAN+rVV10 without spin, then relaxed each glass's atoms and volume at 0 K. Springs kept the hot anions from pairing. So fast a quench leaves more disorder than a real glass has, and the composition may really crystallise or unmix.", "cell": "Number 5 of 6. One cell's values scatter about the glass's.", "atoms_in_the_cell": {"Hf": 4, "Nb": 18, "O": 69, "Ti": 5, "Zr": 3}, "structure": {"method": "A learned potential's quench, last relaxed in r²SCAN+rVV10 by our DFT code.", "cubic_cell_side_angstrom": 11.157, "positions_angstrom": {"Hf": [[10.14, 0.64, 6.52], [2.2, 4.65, 1.71], [8.67, 5.88, 1.05], [0.76, 0.03, 10.09]], "Nb": [[10.73, 5.57, 4.17], [4.31, 0.91, 9.81], [5.35, 4.74, 2.2], [2.14, 10.67, 2.5], [4.58, 2.89, 4.75], [3.58, 4.21, 7.89], [8.31, 10.93, 9.6], [7.31, 5.67, 4.76], [8.67, 0.29, 3.07], [1.18, 8.97, 5.33], [9.47, 4.3, 7.39], [10.96, 2.56, 1.21], [4.01, 5.74, 10.64], [2.71, 8.26, 8.67], [7.01, 8.87, 2.48], [2.3, 0.86, 6.82], [5.34, 8.13, 5.75], [0.51, 5.61, 10.12]], "O": [[8.17, 1.58, 10.29], [6.96, 7.1, 9.93], [8.47, 5.82, 8.08], [1.99, 9.68, 9.46], [4.53, 8.51, 7.51], [7.67, 1.52, 1.86], [11.15, 1.8, 10.75], [4.33, 2.96, 2.79], [2.59, 3.94, 4.5], [5.12, 5.23, 9.01], [6.45, 0.74, 8.36], [2.57, 1.15, 10.15], [4.82, 2.69, 9.09], [1.47, 2.78, 2.18], [9.31, 3.56, 1.17], [2.64, 4.74, 9.41], [7.72, 4.65, 10.79], [3.75, 7.78, 4.87], [4.08, 7.6, 10.02], [5.23, 0.99, 0.23], [1.34, 10.68, 0.83], [10.18, 6.37, 10.87], [8.95, 10.95, 7.8], [6.46, 7.89, 3.99], [11.01, 3.66, 4.0], [1.26, 5.73, 3.14], [5.43, 4.72, 4.28], [9.59, 2.46, 7.19], [2.54, 2.77, 7.48], [2.27, 6.16, 0.29], [8.96, 6.49, 4.62], [8.92, 9.66, 2.82], [6.32, 6.59, 6.21], [0.84, 6.99, 5.07], [7.96, 4.3, 5.72], [5.12, 3.35, 6.62], [6.99, 9.46, 8.68], [3.94, 0.39, 7.71], [9.98, 5.75, 2.48], [7.22, 5.3, 2.68], [7.44, 10.07, 11.08], [1.38, 7.02, 9.16], [3.87, 4.18, 0.66], [7.46, 3.6, 8.37], [0.63, 4.29, 0.41], [3.91, 0.05, 2.47], [5.44, 6.06, 0.75], [1.69, 9.08, 3.45], [3.21, 5.5, 6.61], [0.69, 1.69, 5.76], [6.0, 9.88, 6.0], [6.71, 10.76, 2.98], [10.18, 1.13, 2.17], [5.53, 8.87, 1.37], [1.94, 8.33, 6.98], [3.19, 1.67, 5.17], [0.76, 0.43, 7.95], [3.71, 5.71, 2.76], [9.01, 0.75, 4.82], [4.72, 10.14, 9.63], [6.17, 3.24, 1.22], [2.36, 10.47, 5.75], [10.53, 5.04, 6.11], [10.85, 9.89, 5.68], [7.95, 7.66, 1.37], [1.29, 0.74, 3.5], [10.82, 4.55, 8.83], [5.92, 1.76, 4.34], [10.03, 10.5, 10.16]], "Ti": [[7.1, 5.49, 9.21], [5.61, 10.22, 7.78], [7.79, 2.8, 0.42], [6.21, 2.5, 7.9], [1.34, 2.52, 4.25]], "Zr": [[5.56, 1.29, 2.23], [2.73, 6.01, 4.6], [6.01, 8.73, 10.55]]}}, "density": {"method": "The volume that VASP's r²SCAN+rVV10 gave after the learned potential's quench.", "known_error": "It was 4% from the measured density (root mean square) in 45 oxide glasses and dense films.", "g_per_cm3": 4.79}, "thermal_conductivity": {"method": "Calculated by the harmonic theory of Allen and Feldman, in r²SCAN+rVV10 without spin, by our plane-wave PAW DFT code. That relaxed the cell's atoms again at its volume, to 0.003 eV/Å, and found its force constants by perturbation theory, at 500 eV and Γ. They were interpolated to 4×4×4 wavevectors, with the long-ranged forces of the Born charges. A mode's diffusivity sums its couplings to the others by the heat flux, and we gave that sum's delta function a Gaussian's standard deviation of 1.1 meV, which is four spacings of the lower half of the modes. The modes have Bose–Einstein statistics, and the structure is frozen at every temperature. Anharmonicity, the long free paths of sound waves, any electrons' heat and a film's interfaces are left out.", "known_error": "It usually reads low, and it failed its check on films. For about 55 bulk oxide glasses at room temperature, it gave a median 0.8 of the measured value, and 0.65 to 1.1 for eight in ten. About a quarter of those were measured as diffusivities, which we multiplied by our own heat capacities. For 19 oxide and nitride films the median was 0.8 too, but that range was 0.5 to 1.6, and it predicted the changes between one laboratory's films no better than assuming none. In–Zn and In–Ga–Zn oxides read 0.45 to 0.75, and no oxide of Hf or Zr could be checked. Other temperatures are nearly unchecked, and the cold values can be much lower still, as Si₃N₄'s was at 100 K.", "at_300_k_w_per_m_k": 0.775, "along_x_y_and_z_at_300_k_w_per_m_k": [0.722, 0.75, 0.854], "by_temperature_w_per_m_k": {"100 K": 0.394, "150 K": 0.54, "200 K": 0.644, "250 K": 0.72, "300 K": 0.775, "400 K": 0.847, "500 K": 0.889, "600 K": 0.914}}, "dielectric_response": {"method": "Perturbation theory in r²SCAN+rVV10 by our DFT code, on a shifted 2×2×2 mesh, with the ions' part from the harmonic modes at Γ. One soft mode can dominate that part in a cell.", "known_error": "These weren't themselves checked against measurements. In 356 oxide cells both constants were a median 2% above those of a method in VASP, whose static constant erred by about 25% against measured oxides. That one was 1.6 to 1.8 times too high for five of nine films with much La or Zr, and only 0.4 to 0.6 of the four highest measured constants, those of Nb₂O₅, SrTa₂O₆, LaLuO₃ and a bismuth borate.", "electronic_dielectric_constant": 4.49, "static_dielectric_constant": 21.8, "mean_born_charges_e": {"Hf": 5.95, "Nb": 6.03, "O": -2.52, "Ti": 4.88, "Zr": 5.64}}, "run_times": ["r²SCAN+rVV10 relaxation, perturbation theory with a field and Allen–Feldman sums in our DFT code (99 atoms): 679 s on 16 vCPUs (AMD EPYC)."]}